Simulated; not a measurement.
{"formula": "Ti5SiSb3", "space_group": "P6_3/mcm", "property": "relaxed structure and formation energy", "method": {"name": "r²SCAN", "program": "dft", "known_error": "On compounds other than oxides and halides in our tests, it missed measured formation enthalpies by 0.06 eV per atom and volumes by 1.6% on average. Its competing phases and elements may have used any of our builds. Put on one zero, their energies agreed within 0.13 meV per atom in nine of ten, but about one magnetic run in fifty ended in another state."}, "notes": ["A learned potential took the relaxation's first steps, and DFT finished it. No distortion of lower symmetry was looked for, except any that an order of spins or orbitals brings, so the crystal may be unstable against one.", "The values with spin–orbit coupling rest on a further run, with no atom moved. All the others leave it out.", "The hull is built from a list of measured and predicted phases of these elements, in the same method. Most of those were relaxed by a learned potential and then loosely by DFT, which in a few left the potential's cell as it was.", "In our tests the cohesive energies of 22 transition metals missed by 0.4 eV per atom on average, and a compound carries its elements' errors in proportion.", "The states at the Fermi level are averaged over about 0.1 eV.", "A label such as Ti1 counts that element's sites, in the structure's order.", "The formation energy is relative to ω-Ti (lower in r²SCAN than its usual form), diamond Si and rhombohedral Sb.", "Our list of phases has no other structure of this formula, so none was compared."], "values": {"formation_energy_eV_per_atom": -0.647, "energy_above_hull_meV_per_atom": 13, "cohesive_energy_eV_per_atom": 4.62, "band_gap_eV": 0.0, "states_at_fermi_level_per_eV_per_atom": 0.5, "unenhanced_sommerfeld_coefficient_mJ_per_K2_per_mol_of_atoms": 1.18, "density_g_per_cm3": 6.61, "volume_Å3_per_atom": 17.65, "magnetic_order": "none", "formation_energy_with_spin_orbit_eV_per_atom": -0.645, "band_gap_with_spin_orbit_eV": 0.0, "states_at_fermi_level_with_spin_orbit_per_eV_per_atom": 0.5, "dimensions_of_bonding": 3, "is_polar": false, "nearest_neighbours_Å": {"Ti–Si": 2.53, "Ti–Ti": 2.74, "Ti–Sb": 2.82}, "neighbours": {"Ti1": "8 Ti (2 at 2.74 and 6 at 3.36 Å) and 6 Sb at 2.86 Å", "Ti2": "2 Si at 2.53 Å (65° apart), 5 Sb (1 at 2.82, 2 at 2.84 and 2 at 2.95 Å) and 8 Ti (4 at 3.36 and 4 at 3.47 Å)", "Si": "6 Ti at 2.53 Å and 2 Si at 2.74 Å", "Sb": "9 Ti at 2.82 to 2.95 Å and 2 Sb at 3.24 Å"}, "shortest_distances_of_other_pairs_Å": {"Si–Sb": 3.51}, "lowest_mixture_of_other_formulas": [{"formula": "Ti4SiSb2", "space_group": "I4/mcm", "share_of_atoms": 0.778, "formation_energy_eV_per_atom": -0.686, "structure_is_from": "our own calculations"}, {"formula": "TiSb", "space_group": "P6_3/mmc", "share_of_atoms": 0.222, "formation_energy_eV_per_atom": -0.567, "structure_is_from": "the Materials Project"}], "energy_above_that_mixture_meV_per_atom": 13}, "structure": {"cell": {"a": 8.185, "c": 5.476}, "sites": [["Ti", "4d", "1/3", "2/3", 0], ["Ti", "6g", 0.2606, 0, 0.25], ["Si", "2b", 0, 0, 0], ["Sb", "6g", 0.6057, 0, 0.25]], "relaxed_in": "r²SCAN", "before_relaxation": {"source": "a guess, made by putting other elements into another crystal's structure, and relaxing or resizing it with learned potentials", "space_group": "P6_3/mcm", "cell": {"a": 8.22, "c": 5.48}, "sites": [["Ti", "4d", "1/3", "2/3", 0], ["Ti", "6g", 0.2593, 0, 0.25], ["Si", "2b", 0, 0, 0], ["Sb", "6g", 0.6056, 0, 0.25]]}}, "notes_on_the_results": {"notes": ["The relaxed crystal is itself among the listed phases, one built by analogy with a form of Zr₅SiSb₃.", "No lower state came from starting with parallel or opposed spins."]}, "run_times": {"relaxation_and_ground_state": ["The learned potential PET-MAD, first guess at the structure, which DFT may not use (18 atoms): 9 s on 4 vCPUs (AMD EPYC).", "r²SCAN single point, 5 runs (18 atoms): from 15 s (175 k-points, light settings) to 25 s (45 k-points, spin-polarised) on 4 vCPUs (AMD EPYC), summing to 97 s.", "r²SCAN single point, 8 runs (spin-polarised, light settings): from 9 s (18 atoms, 175 k-points) to 47 s (36 atoms, 126 k-points) on 16 vCPUs (AMD EPYC), summing to 2.6 min.", "r²SCAN relaxation (18 atoms, 175 k-points, 5 steps): 10 s on 16 vCPUs (AMD EPYC).", "r²SCAN single point with band energies (18 atoms, 175 k-points, bands at 78 k-points): 14 s on 16 vCPUs (AMD EPYC).", "r²SCAN single point with density of states (18 atoms, 96 k-points, 768-point k-mesh for the density of states): 13 s on 16 vCPUs (AMD EPYC).", "r²SCAN+SOC single point with density of states (18 atoms, 96 k-points, 768-point k-mesh for the density of states): 46 s on 16 vCPUs (AMD EPYC).", "Together these used 71 vCPU-minutes."]}}